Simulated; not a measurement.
{"formula": "MoO3", "space_group": "P6_3/m", "property": "point defect", "of": {"defect": "interstitial Cu"}, "method": {"name": "r²SCAN supercell at one k-point, searched from several starting structures in PBEsol, relaxed in VASP, given its energies by single points in our DFT code, corrected for its size, and set against HSE06's band edges", "program": "VASP 6.6.1 for the supercells' structures, with our DFT code for their energies, our DFT code for the band edges and the permittivity, and pydefect 0.10.1 for the correction", "known_error": "Twenty-nine levels of Ti to Cu, nearly all in tetrahedral semiconductors, were 0.2 eV from measured ones on average, but both in gaps of over 3.5 eV were 0.8 too high; formation energies were 0.5 eV off for Schottky and Frenkel pairs, nearly all in halides, and a like calculation of neutral oxygen vacancies was 0.8 eV off. All those tests but the oxygen vacancies' had VASP's energies for the supercells, and not our DFT code's. The cells weren't relaxed again in our DFT code, which would usually change the energies only slightly. A capture's relaxation and emission peak are more sensitive to that."}, "notes": ["Charges from +3 to −1 were calculated, in a supercell of 72 atoms whose images lie 10.7 Å apart. There, at one mean-value k-point, away from Γ, VASP relaxed 13 defect structures with PBEsol, and then, with r²SCAN, the best at each charge that the defect held. A relaxation stops, often at its first step in the second functional, once it is predicted to gain under 4 meV more in the first or 8 meV in the second, and that gain is counted. One that runs out of steps may have up to 50 meV left. The size correction (after Kumagai and Oba) uses a static permittivity of 7.7 to 15.1 by axis.", "By these energies the crystal can't form from O₂ at 1000 K and 1 bar (−1.10 eV for O), so, of the growths that its competing phases allow, the one that needs the least of that gas is taken, whether or not it is the best. These energies put the crystal 11 meV per atom above its competing phases of other formulas, which is within the functional's error, so it is taken as level with them, which narrows the chemical potentials' range or fixes them. From its element at 0 K, whatever else that would form, it costs 1.76 eV less.", "The remaining notes are on the crystal's structure and ground state.", "In a wide-gap oxide of Ti, V, Nb, Ta, Mo or W, the gap in r²SCAN is typically 0 to 15% below the measured edge of absorption, by our tests."], "caution": "Some of these results are doubtful; see the notes after them.", "values": {"host_band_gap_eV": 4.32, "stable_charges": [3, 2, 1, 0], "further_charges_may_be_stable": true, "transition_levels": [{"charges": "+3/+2", "above_valence_band_eV": 0.24, "below_conduction_band_eV": 4.08}, {"charges": "+2/+1", "above_valence_band_eV": 1.48, "below_conduction_band_eV": 2.84}, {"charges": "+1/0", "above_valence_band_eV": 3.35, "below_conduction_band_eV": 0.98, "kind": "electron localised at the defect"}], "formation_energy_with_fermi_level_at_valence_band_top_eV": {"+3": -3.1, "+2": -2.85, "+1": -1.38, "0": 1.97}, "formation_energy_with_fermi_level_in_mid_gap_eV": 0.78, "growth_for_these_energies": {"chemical_potentials_from_elements_at_0_K_eV": {"Cu": -1.76}, "in_equilibrium_with": ["the phases into which the crystal would decompose, in its place", "solid Mo₉O₂₆ from the Materials Project", "solid CuMoO₄ from the Materials Project"]}, "unpaired_electrons": {"+3": 2, "+2": 1, "+1": 0, "0": 1}, "capture_of_a_carrier": {"charge_before": 2, "captures": "electron", "zero_phonon_line_eV": 2.85, "relaxation_energy_eV": 0.52, "mean_phonon_energy_meV": 86, "huang_rhys_factor": null, "classical_barrier_to_nonradiative_capture_eV": null, "emission_peak_if_radiative_eV": 2.32, "emission_width_at_300_K_eV": 0.52}}, "structure": {"cell": {"a": 10.745, "c": 3.692}, "sites": [["Mo", "6h", 0.1086, 0.461, 0.25], ["O", "6h", 0.0141, 0.2818, 0.25], ["O", "6h", 0.2153, 0.7155, 0.25], ["O", "6h", 0.5013, 0.422, 0.25]], "relaxed_in": "r²SCAN", "starting_structure": "a calculated one from the Open Quantum Materials Database"}, "ground_state": {"method": "r²SCAN", "program": "our DFT code", "energy_above_hull_meV_per_atom": 45, "magnetic_order": "none"}, "notes_on_the_results": {"notes": ["Aligned by the mean electrostatic potential, HSE06's valence-band top lies 0.74 eV below r²SCAN's, and its conduction-band bottom 0.42 eV above r²SCAN's, whose gap is 3.16 eV with the supercell's settings. Unless it is said below, a deep level stays put while those edges move, so its depth changes by that edge's shift.", "The formation energies and levels are from single points in our DFT code with r²SCAN, at the same k-point, on the structures that VASP relaxed: the perfect cell's and the defect's at charges of +3, +2 and +1, and also as the trapped electron distorts it. The elements' energies are our DFT code's too, as the chemical potentials are. The structures, the spins, the orbitals that decide which states count and the relaxation that follows a capture are VASP's. So are r²SCAN's own gap and band edges above, and the energy by which the perfect crystal traps a carrier, which therefore compares only roughly with the energies here.", "At the level (+1/0) the electron is localised on a single Mo (one with 6 O neighbours). Its energy is taken from the orbital that it fills, in the distorted cell with that orbital empty, since r²SCAN would spread it out, and moves with the conduction-band bottom from r²SCAN to HSE06. It isn't known whether the defect can turn negative, since no starting structure put a second electron into the first one's distortion.", "At a charge of +1, it has 3 O at 1.86 to 1.91 Å. At a charge of +2, with one unpaired electron and 60% of the atoms' spin on one Cu, it has 3 O at 1.84 to 1.87 Å. At a charge of +3, with two unpaired electrons and 36% of the atoms' spin on one Cu, it has 3 O at 1.81 to 1.84 Å. At a charge of 0 the defect has the localised electron. 56% of its orbital is on one Mo, with 8% on one O and 8% on another Mo nearby. The first Mo's 6 bonds to O, of 1.66 to 2.39 Å, change by between −0.06 and +0.10 Å. Farther out, one Mo at 3.91 Å moves most, by 0.20 Å.", "At a charge of +2 the defect can capture an electron from the conduction-band bottom, which frees 2.85 eV. The atoms then move, by 1.4 amu^½ Å in mass-weighted distance, and give 0.52 eV to phonons, so the emission peaks at 2.32 eV. Of that relaxation, 0.26 eV is the correction for the cell's size, mostly for the ions' polarisation beyond it. The motion and its forces are only those within the cell. By the forces that set off that motion, the phonons' mean energy is 86 meV. That makes the band 0.50 eV wide at half its height in the cold, and 0.52 eV at 300 K. The classical barrier to capture and the Huang–Rhys factor are too sensitive to the small forces that were left on the initial structure to be given. Any error in HSE06's gap passes into these energies. Stiff modes rule the phonons' mean energy, so a Huang–Rhys factor made from it would be a lower bound. This isn't the light of a transition within Cu's own d or f shells, which wasn't calculated. The electron is taken from its band's edge, though by this method it first traps itself in this crystal, by 0.50 eV, which would lower the zero-phonon line by as much. In our tests in GaN, this method's emission peaks were 0.15 to 0.9 eV too low.", "Where Cu has a partly filled d or f shell, its levels are less sure, since r²SCAN misplaces such a shell. That near the valence-band top, and at so high a charge, (+3/+2) may not lie in the gap at all, given the error of the correction for the cell's size.", "By this method an electron also traps itself in the perfect crystal, by 0.50 eV, so no more than the rest of its depth binds it to the defect.", "With the Fermi level less than 1.43 eV above the valence-band top its energy is below zero, so it would form until it had pushed the Fermi level back.", "The size correction reaches 1.8 eV, so the energy at a charge of +3 is less sure. The level (+3/+2) lies inside r²SCAN's own valence band, and would leave the gap if it moved with that edge to HSE06's. By this method, the last hole at a charge of +3 is bound hardly more deeply, if at all, than one that traps itself in the perfect crystal, which gains 0.67 eV with its self-interaction avoided. So it may belong or pass to the host, and that charge may not be stable. Each charge's spin was chosen at a k-point that splits degenerate levels, and in PBEsol unless another came close there, so a higher one may be the true one. Only its likeliest places were calculated, so a lower one may have been missed. Only the nearest neighbours are listed, so longer bonds may be left out. In such a compound of Mo, HSE06's gap may be too wide as well as too narrow, and the levels' depths err with it. The edges' error also passes into the formation energies of charged states, and of those with a shallow or localised carrier.", "The remaining notes are on the crystal's structure and ground state.", "The crystal lies 45 meV per atom above another structure of this formula, one from the Materials Project in space group P2_1/c.", "Another structure of this formula, a measured one (COD 9014987) in space group Pnma, lies 17 meV per atom below the crystal."]}, "run_times": {"this_property": ["Our DFT code, r²SCAN single point (24 atoms, 54 k-points): 16 s on 4 vCPUs (Intel Xeon).", "Our DFT code, HSE06 single point with band energies, 2 runs (24 atoms, 20 k-points): 56 s (bands at 1 k-point) and 1.8 min (bands at 2 k-points) on 16 vCPUs (Intel Xeon).", "Our DFT code, r²SCAN single point with band energies (24 atoms, 72 k-points, bands at 4 k-points): 12 s on 4 vCPUs (Intel Xeon).", "Our DFT code, r²SCAN DFPT Γ-point phonons, permittivity and Born charges with their ground state (24 atoms, 54 k-points, further k-points of its own for the field's response): 58 s on 16 vCPUs (AMD EPYC).", "pydefect, finite-size charge corrections, 25 runs: 2 to 3 s each on 4 vCPUs, summing to 53 s.", "Our DFT code, r²SCAN single point, 5 runs (1 k-point): from 32 s (73 atoms, charged cell) to 79 s (73 atoms, spin-polarised, charged cell) on 4 vCPUs (Intel Xeon), summing to 4.8 min.", "Our DFT code, r²SCAN single point with band energies (24 atoms, 72 k-points, bands at 13 k-points): 74 s on 4 vCPUs (Intel Xeon).", "Its runs, timed or not, include those on the perfect crystal, and any on an element, but not those behind its hull of competing phases."]}}